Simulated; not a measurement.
{"formula": "Zn3WN4", "space_group": "Pmn2_1", "property": "point defect", "of": {"defect": "Al on Zn's site", "site": ["Zn", "4b", 0.2487, 0.3324, 0.4993]}, "method": {"name": "r²SCAN supercell at one k-point, searched from several starting structures in PBEsol, corrected for its size, and set against HSE06's band edges", "program": "VASP 6.6.1, with our DFT code for the band edges and the permittivity, and pydefect 0.10.1 for the correction", "known_error": "Twenty donors' levels were 0.15 eV from measured ones on average, but the seven deeper than 0.1 eV were 0.4 off and the worst 1.4; formation energies were 0.5 eV off for Schottky and Frenkel pairs, nearly all in halides, and a like calculation of neutral oxygen vacancies was 0.8 eV off."}, "notes": ["Charges from +1 to −1 were calculated, in a supercell of 64 atoms whose images lie 10.1 Å apart. There, at one mean-value k-point, away from Γ, VASP relaxed eleven defect structures with PBEsol, and then, with r²SCAN, the best at each charge that the defect held. A relaxation stops, often at its first step in the second functional, once it is predicted to gain under 4 meV more in the first or 8 meV in the second, and that gain is counted. One that runs out of steps may have up to 50 meV left. The size correction (after Kumagai and Oba) uses a static permittivity of 11.4 to 13.6 by axis. Of two sites it is on the one that is lowest at a charge of +1, by 0.07 eV in PBEsol. Its other charges were started only there, and on another site its levels may differ.", "The remaining notes are on the crystal's structure and ground state.", "The gap in r²SCAN is typically 20 to 30% too narrow, by our tests."], "caution": "Some of these results are doubtful; see the notes after them.", "structure": {"cell": {"a": 6.514, "b": 5.634, "c": 5.309}, "sites": [["Zn", "2a", 0, 0.1676, 0], ["Zn", "4b", 0.2487, 0.3324, 0.4993], ["W", "2a", 0, 0.83, 0.5], ["N", "2a", 0, 0.1433, 0.6163], ["N", "2a", 0, 0.8292, 0.1498], ["N", "4b", 0.2366, 0.6735, 0.6159]], "relaxed_in": "r²SCAN", "starting_structure": "a calculated one from the Materials Project"}, "values": {"host_band_gap_eV": 3.84, "stable_charges": [1, 0], "further_charges_may_be_stable": true, "transition_levels": [{"charges": "+1/0", "above_valence_band_eV": 3.31, "below_conduction_band_eV": 0.54, "kind": "electron localised at the defect"}], "formation_energy_with_fermi_level_at_valence_band_top_eV": {"+1": -1.86, "0": 1.44}, "formation_energy_with_fermi_level_in_mid_gap_eV": 0.06, "growth_for_these_energies": {"chemical_potentials_from_elements_at_0_K_eV": {"Al": -2.48, "Zn": 0.0}, "in_equilibrium_with": ["elemental Zn", "solid AlN from the Materials Project", "solid W₂N₃ from the Materials Project"]}, "unpaired_electrons": {"+1": 0, "0": 1}, "capture_of_a_carrier": {"charge_before": 0, "captures": "hole", "zero_phonon_line_eV": 3.31, "relaxation_energy_eV": 0.43, "mean_phonon_energy_meV": 89, "huang_rhys_factor": 4.8, "classical_barrier_to_nonradiative_capture_eV": 4.83, "emission_peak_if_radiative_eV": 2.88, "emission_width_at_300_K_eV": 0.47}}, "ground_state": {"method": "r²SCAN", "program": "our DFT code", "energy_above_hull_meV_per_atom": 0, "magnetic_order": "none"}, "notes_on_the_results": {"notes": ["Aligned by the mean electrostatic potential, HSE06's valence-band top lies 0.57 eV below r²SCAN's, and its conduction-band bottom 0.25 eV above r²SCAN's, whose gap is 3.02 eV with the supercell's settings. These values leave out spin–orbit coupling, which hardly changes the ground state's gap. Unless it is said below, a deep level stays put while those edges move, so its depth changes by that edge's shift.", "At the level (+1/0) the electron is localised on a single W (one with 4 N neighbours). Its energy is taken from the orbital that it fills, in the distorted cell with that orbital empty, since r²SCAN would spread it out, and moves with the conduction-band bottom from r²SCAN to HSE06. It isn't known whether the defect can turn negative, since no starting structure put a second electron into the first one's distortion.", "At a charge of +1, it has 4 N at 1.91 Å, where Zn had 4 N at 2.03 Å. At a charge of 0 the defect has the localised electron. 59% of its orbital is on one W. The W's 4 bonds to N, of 1.86 to 1.92 Å, lengthen by 0.04 Å.", "By these energies the crystal can't form from N₂ at 1000 K and 1 bar (−1.03 eV for N), so the growth that needs the least of that gas is taken, whether or not it is the best.", "At a charge of 0 the defect can capture a hole from the valence-band top, which frees 3.31 eV. The atoms then move, by 1.2 amu^½ Å in mass-weighted distance, and give 0.43 eV to phonons, so the emission peaks at 2.88 eV. Of that relaxation, 0.15 eV is the correction for the cell's size, mostly for the ions' polarisation beyond it. The motion and its forces are only those within the cell. By the forces that set off that motion, the phonons' mean energy is 89 meV, and so the Huang–Rhys factor is 4.8. That makes the band 0.46 eV wide at half its height in the cold, and 0.47 eV at 300 K. The two states' parabolas cross 4.8 eV up, which is the classical barrier to capture without light. Any error in HSE06's gap passes into these energies. Stiff modes rule the phonons' mean energy, so the Huang–Rhys factor is a lower bound. In our tests in GaN, this method's emission peaks were 0.15 to 0.9 eV too low.", "At a charge of −1 the extra electrons spread widely from each of the search's usual starting structures that settled in PBEsol, whose conduction band lies too low. A DX centre isn't ruled out.", "With the Fermi level less than 1.86 eV above the valence-band top its energy is below zero, so it would form until it had pushed the Fermi level back.", "Only the nearest neighbours are listed, so longer bonds may be left out. HSE06 often makes so wide a gap too narrow, by a few tenths of an eV or, in the widest, by over 2 eV, so levels may lie further from one edge or both than is given, and one just inside the true gap may be missed. The edges' error also passes into the formation energies of charged states, and of those with a shallow or localised carrier."]}, "run_times": {"this_property": ["Our DFT code, r²SCAN single point (16 atoms, 48 k-points): 11 s on 4 vCPUs (AMD EPYC).", "Our DFT code, HSE06 single point with band energies (16 atoms, 54 k-points, bands at 6 k-points): 1.8 min on 16 vCPUs (AMD EPYC).", "Our DFT code, r²SCAN single point with band energies (16 atoms, 108 k-points, bands at 4 k-points): 21 s on 4 vCPUs (AMD EPYC).", "Our DFT code, r²SCAN DFPT Γ-point phonons, permittivity and Born charges with their ground state (16 atoms, 48 k-points, further k-points of its own for the field's response): 45 s on 16 vCPUs (AMD EPYC).", "pydefect, finite-size charge corrections, 16 runs: 2 to 3 s each on 4 vCPUs, summing to 39 s.", "Its runs, timed or not, include those on the perfect crystal, and any on an element, but not those behind its hull of competing phases."]}}